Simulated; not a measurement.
{"formula": "TlAlSi3O8", "space_group": "P-1", "property": "effective masses", "method": {"name": "r²SCAN without spin–orbit coupling or phonons, as the bare bands' conductivity masses, averaged over each edge's carriers at 300 K", "program": "The DFT code and BoltzTraP2 26.3.1"}, "notes": ["A carrier's mass is the harmonic mean over directions.", "The distance to the next band is the least at one k-point, among the states within 0.1 eV of the edge.", "Spin–orbit coupling on its heavy atoms can change the masses markedly.", "Coordinates of k are in the reciprocal axes of the conventional cell.", "The remaining notes are on the crystal's structure and ground state.", "The gap in r²SCAN is typically 20 to 30% too narrow, by our tests.", "With spin–orbit coupling a gap in r²SCAN is usually too narrow, so it needn't be nearer the real one than the gap without."], "caution": "Some of these results are doubtful; see the notes after them.", "structure": {"cell": {"a": 7.272, "b": 7.721, "c": 8.013, "alpha": 111.27, "beta": 105.28, "gamma": 104.3}, "sites": [["Tl", "2i", 0.1517, 0.2991, 0.2782], ["Al", "2i", 0.2147, 0.8177, 0.2005], ["Si", "2i", 0.2326, 0.1952, 0.8231], ["Si", "2i", 0.3337, 0.6009, 0.8433], ["Si", "2i", 0.3463, 0.8337, 0.6007], ["O", "2i", 0.0199, 0.1495, 0.8526], ["O", "2i", 0.2104, 0.6614, 0.9779], ["O", "2i", 0.2341, 0.9888, 0.6737], ["O", "2i", 0.2543, 0.7216, 0.3671], ["O", "2i", 0.2717, 0.3582, 0.7393], ["O", "2i", 0.2756, 0.6569, 0.6648], ["O", "2i", 0.4081, 0.0549, 0.2996], ["O", "2i", 0.4174, 0.2883, 0.0364]], "relaxed_in": "r²SCAN", "starting_structure": "a calculated one from the Materials Project"}, "values": {"electron_mass_mₑ": 1.3, "electron_masses_by_direction_mₑ": {"at 11° from a": 0.61, "at 18° from b": 2.2, "at 17° from the normal to the ab plane": 4.3}, "electron_density_of_states_mass_mₑ": 1.7, "effective_density_of_conduction_states_at_300_K_per_cm3": 5.7e+19, "conduction_bottom_at": "zone-boundary point k = (0.5, 0, 0)", "distance_to_the_next_conduction_band_eV": 0.66, "hole_mass_mₑ": 6.0, "hole_masses_by_direction_mₑ": {"at 18° from the normal to the ac plane": 3.2, "at 13° from [101]": 7.5, "at 13° from [10−1]": 18}, "hole_density_of_states_mass_mₑ": 7.2, "effective_density_of_valence_states_at_300_K_per_cm3": 4.8e+20, "valence_top_at": "zone-boundary point k = (0, 0.5, −0.5)", "distance_to_the_next_valence_band_eV": 0.0}, "ground_state": {"method": "r²SCAN", "program": "dft", "energy_above_hull_meV_per_atom": 0, "magnetic_order": "none"}, "notes_on_the_results": {"notes": ["HSE06 puts the valence top at zone-boundary point k = (0.5, −0.5, 0), so the holes' masses may differ from these."], "on_the_method": {"known_error": "We have no test on bands as narrow as its holes', whose masses depend strongly on the functional, and whose real carriers often hop as small polarons."}}, "run_times": {"this_property": ["r²SCAN single point with band energies, 5 runs (26 atoms, 36 k-points): from 9 s (bands at 76 k-points) to 56 s (bands at 320 k-points) on 16 vCPUs, summing to 2.0 min.", "BoltzTraP2, band interpolation and Boltzmann transport (26 atoms, 7 bands, 589 irreducible k-points): 9 s on 4 vCPUs (AMD EPYC).", "Together these used 32 vCPU-minutes."]}}